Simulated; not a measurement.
{"formula": "CrCo2Zn", "space_group": "P4/mmm", "property": "altermagnetism and spin splitting", "method": {"name": "r²SCAN", "program": "dft", "known_error": "Its classing of a given order agreed with a second analysis for all 137 antiferromagnets in our tests, so it is as sure as the calculated order and structure."}, "notes": ["The remaining notes are on the crystal's structure and ground state.", "r²SCAN puts the magnetic metals Cr, Fe and Co too low in energy beside many of their compounds, so one that has been made can seem unstable, most of all where that element is among its competing phases.", "r²SCAN can give a metal moments that are too large, or that the real one lacks, and can choose the wrong order."], "caution": "The crystal's structure or ground state is in some doubt; see the notes after the results.", "structure": {"cell": {"a": 2.755, "c": 6.186}, "sites": [["Cr", "1a", 0, 0, 0], ["Co", "2h", 0.5, 0.5, 0.2397], ["Zn", "1b", 0, 0, 0.5]], "relaxed_in": "r²SCAN", "starting_structure": "a calculated one from the Alexandria database"}, "values": {"is_altermagnet": false, "largest_spin_moment_within_a_sphere_μB": 1.79}, "ground_state": {"method": "r²SCAN", "program": "dft", "energy_above_hull_meV_per_atom": 163, "magnetic_order": "antiferromagnetic"}, "notes_on_the_results": {"notes": ["In the calculated order, spins are opposed in half of the Co–Cr pairs at 2.45 Å and in all of the Co–Co pairs at 2.76 Å. The real crystal's pattern can be another.", "It isn't an altermagnet, since a translation takes one spin's atoms to the other's, which makes the two spins' bands the same at every k-point. None of the orders that were searched is one.", "The remaining notes are on the crystal's structure and ground state.", "In its magnetic order, a distortion strains the crystal by up to 0.9%, which is averaged out in the structure that is given."]}}